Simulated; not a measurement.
{"formula": "Sn3O4", "space_group": "Pbam", "property": "phonon spectrum", "method": {"name": "harmonic phonons by finite displacements in r²SCAN", "program": "The DFT code for the forces and phonopy 4.13 for the interpolation, with our own scripts for the force constants and sums", "known_error": "In our tests of r²SCAN on insulators without moments, the highest optical frequency at Γ, without any longitudinal shift, was typically 1.3% from the measured one (91 crystals) and the entropy at 298 K 1.2% (62), with nine in ten within about 6 and 4%, but one soft polar mode was 30% too low."}, "notes": ["The force constants are from frozen waves at 10 distinct wavevectors, on a superlattice that is at least 12 Å across.", "The LO–TO splitting is from Born charges and ε∞ found by perturbation theory with r²SCAN.", "The sums over the modes are given whether or not the crystal survives to each temperature, and leave out anharmonicity and thermal expansion.", "An instability between the calculated wavevectors could be missed, as could a weak one to a uniform strain.", "The Debye temperature is that of a Debye spectrum with the same mean frequency, and can lie far from the usual one, which rests on the sound waves.", "The dispersion's lines are in the reciprocal axes of the conventional cell, and run from Γ up to the wave that doubles the primitive cell. A point with * is interpolated, which is least sure for the lowest branches, and can make a real mode imaginary. At ζ = 0 the longitudinal modes have their shift for that direction.", "Wavevectors q are in the reciprocal axes of the conventional cell.", "The values leave out spin–orbit coupling.", "The remaining notes are on the crystal's structure and ground state.", "The gap in r²SCAN is typically 20 to 30% too narrow, by our tests."], "caution": "The crystal's structure or ground state is in some doubt; see the notes after the results.", "structure": {"cell": {"a": 7.695, "b": 9.302, "c": 3.234}, "sites": [["Sn", "2a", 0, 0, 0], ["Sn", "4h", 0.1054, 0.3164, 0.5], ["O", "4g", 0.1682, 0.1726, 0], ["O", "4h", 0.1219, 0.8959, 0.5]], "relaxed_in": "r²SCAN", "starting_structure": "a guess, made by putting other elements into another crystal's structure, and relaxing or resizing it with learned potentials"}, "values": {"has_imaginary_modes": false, "highest_frequency_cm-1": 625, "optical_frequencies_at_gamma_cm-1": [55, 62, 70, 71, 74, 76, 96, 112, 115, 123, 132, 135, 135, 178, 202, 237, 258, 295, 335, 352, 353, 360, 363, 381, 390, 398, 400, 402, 424, 447, 452, 453, 460, 460, 530, 544, 570, 618, 625], "frequencies_at_zone_boundary_cm-1": {"q = (1/2, 1/2, 0)": [29, 29, 31, 31, 75, 75, 79, 79, 83, 83, 117, 117, 127, 127, 138, 138, 194, 194, 260, 260, 320, 320, 350, 350, 362, 362, 392, 392, 395, 395, 410, 410, 450, 450, 480, 480, 504, 504, 588, 588, 624, 624], "q = (0, 1/2, 0)": [29, 29, 41, 41, 67, 67, 80, 80, 87, 87, 112, 112, 117, 117, 137, 137, 204, 204, 241, 241, 336, 336, 351, 351, 363, 363, 394, 394, 397, 397, 424, 424, 449, 449, 454, 454, 499, 499, 600, 600, 621, 621], "q = (1/2, 0, 0)": [40, 40, 40, 40, 51, 51, 74, 74, 100, 100, 111, 111, 118, 118, 160, 160, 188, 188, 251, 251, 329, 329, 352, 352, 360, 360, 392, 392, 395, 395, 409, 409, 450, 450, 474, 474, 532, 532, 566, 566, 625, 625], "q = (0, 0, 1/2)": [73, 77, 83, 91, 101, 108, 108, 109, 120, 121, 127, 138, 143, 146, 188, 192, 217, 227, 272, 274, 288, 301, 344, 352, 364, 367, 367, 388, 410, 423, 427, 434, 457, 468, 472, 479, 499, 523, 558, 559, 567, 577], "q = (0, 1/2, 1/2)": [74, 74, 97, 97, 99, 99, 110, 110, 124, 124, 128, 128, 140, 140, 191, 191, 224, 224, 272, 272, 289, 289, 346, 346, 365, 365, 382, 382, 404, 404, 443, 443, 459, 459, 477, 477, 510, 510, 558, 558, 573, 573], "q = (1/2, 0, 1/2)": [79, 79, 91, 91, 105, 105, 110, 110, 123, 123, 127, 127, 146, 146, 190, 190, 247, 247, 250, 250, 282, 282, 354, 354, 362, 362, 389, 389, 402, 402, 422, 422, 473, 473, 475, 475, 512, 512, 559, 559, 572, 572], "q = (1/2, 1/2, 1/2)": [79, 79, 92, 92, 106, 106, 109, 109, 123, 123, 134, 134, 138, 138, 191, 191, 246, 246, 254, 254, 281, 281, 356, 356, 357, 357, 387, 387, 404, 404, 416, 416, 472, 472, 478, 478, 515, 515, 558, 558, 572, 572]}, "dispersion_cm-1": {"(ζ, 0, 0)": {"ζ = 0": [0, 0, 0, 57, 62, 70, 71, 74, 76, 96, 112, 115, 123, 132, 135, 176, 182, 202, 237, 258, 315, 335, 352, 353, 360, 363, 381, 390, 398, 402, 423, 424, 447, 452, 460, 460, 530, 538, 544, 597, 618, 625], "ζ = 1/4*": [22, 24, 28, 52, 55, 63, 71, 76, 86, 99, 110, 114, 121, 124, 147, 171, 183, 198, 243, 257, 319, 336, 352, 352, 360, 361, 384, 391, 397, 399, 413, 418, 448, 451, 467, 470, 530, 536, 551, 585, 622, 625], "ζ = 1/2": [40, 40, 40, 40, 51, 51, 74, 74, 100, 100, 111, 111, 118, 118, 160, 160, 188, 188, 251, 251, 329, 329, 352, 352, 360, 360, 392, 392, 395, 395, 409, 409, 450, 450, 474, 474, 532, 532, 566, 566, 625, 625]}, "(0, ζ, 0)": {"ζ = 0": [0, 0, 0, 55, 62, 71, 74, 76, 81, 96, 112, 115, 123, 133, 135, 135, 178, 220, 237, 258, 295, 352, 353, 360, 363, 375, 381, 390, 398, 400, 424, 426, 447, 452, 453, 460, 467, 544, 570, 611, 618, 625], "ζ = 1/4*": [12, 21, 38, 49, 61, 61, 78, 78, 87, 99, 107, 113, 121, 126, 135, 136, 188, 216, 237, 250, 310, 351, 352, 360, 361, 363, 390, 391, 397, 400, 424, 425, 448, 451, 453, 456, 478, 525, 584, 609, 619, 624], "ζ = 1/2": [29, 29, 41, 41, 67, 67, 80, 80, 87, 87, 112, 112, 117, 117, 137, 137, 204, 204, 241, 241, 336, 336, 351, 351, 363, 363, 394, 394, 397, 397, 424, 424, 449, 449, 454, 454, 499, 499, 600, 600, 621, 621]}, "(0, 0, ζ)": {"ζ = 0": [0, 0, 0, 55, 62, 70, 71, 74, 76, 96, 112, 115, 123, 132, 135, 135, 178, 202, 237, 258, 295, 335, 353, 360, 363, 381, 390, 398, 400, 402, 424, 442, 452, 453, 460, 460, 508, 530, 544, 570, 618, 625], "ζ = 1/4*": [47, 58, 66, 76, 77, 94, 97, 103, 110, 114, 126, 128, 134, 140, 177, 187, 207, 220, 228, 252, 269, 294, 352, 364, 369, 383, 387, 404, 416, 416, 419, 440, 444, 453, 466, 472, 516, 518, 538, 540, 598, 605], "ζ = 1/2": [73, 77, 83, 91, 101, 108, 108, 109, 120, 121, 127, 138, 143, 146, 188, 192, 217, 227, 272, 274, 288, 301, 344, 352, 364, 367, 367, 388, 410, 423, 427, 434, 457, 468, 472, 479, 499, 523, 558, 559, 567, 577]}}, "density_of_states": {"bin_width_cm-1": 40, "percent_of_modes": [2, 8, 15, 11, 5, 3, 6, 3, 4, 12, 9, 7, 6, 5, 3, 3]}, "mean_frequency_cm-1": 293, "mean_frequency_by_element_cm-1": {"Sn": 149, "O": 400}, "debye_temperature_of_the_mean_frequency_K": 561, "widest_gap_cm-1": 0, "zero_point_energy_meV_per_atom": 54.4, "vibrational_free_energy_meV_per_atom": {"50 K": 54, "100 K": 51, "200 K": 38, "298 K": 17, "600 K": -88, "1000 K": -282}, "vibrational_entropy_J_per_K_mol_atoms": {"50 K": 2.8, "100 K": 7.9, "200 K": 17.2, "298 K": 24.7, "600 K": 40.4, "1000 K": 52.7}, "isochoric_heat_capacity_J_per_K_mol_atoms": {"50 K": 5.0, "100 K": 10.0, "200 K": 17.0, "298 K": 20.5, "600 K": 23.6, "1000 K": 24.5}, "isochoric_specific_heat_at_298_K_J_per_g_K": 0.341, "mean_on_site_force_constant_N_per_m": {"Sn": 231, "O": 167}, "rms_displacement_along_one_axis_at_298_K_Å": {"Sn": 0.094, "O": 0.101}, "rms_displacement_along_one_axis_at_0_K_Å": {"Sn": 0.037, "O": 0.058}, "rms_displacement_by_axis_at_298_K_Å": {"Sn": {"a": 0.107, "b": 0.09, "c": 0.083}, "O": {"a": 0.11, "b": 0.105, "c": 0.086}}}, "measured": ["Measured on Sn3O4 (monoclinic, P21/c): highest zone-centre phonon 700 cm⁻¹ (film, 295 K, Raman)."], "ground_state": {"method": "r²SCAN", "program": "dft", "energy_above_hull_meV_per_atom": 118, "magnetic_order": "none"}, "notes_on_the_results": {"notes": ["The optical frequencies at Γ are without the shift of the longitudinal modes, which takes none above the highest.", "The zone's boundary is listed only where a wave doubles the cell. The softest mode there has 87% of its kinetic energy on Sn and 13% on O. Sn moves furthest.", "The spectrum has no gap wider than 6 cm⁻¹.", "The remaining notes are on the crystal's structure and ground state.", "Another structure of this formula, one built by analogy with a form of Pb₃O₄, in space group P4_2/mbc, lies 81 meV per atom below the crystal."]}, "run_times": {"this_property": ["r²SCAN single point, 17 runs (14 atoms, 96 k-points): 14 to 22 s each on 4 vCPUs (AMD EPYC), summing to 5.9 min.", "r²SCAN single point, 68 runs: from 11 s (28 atoms, 48 k-points) to 46 s (56 atoms, 24 k-points) on 16 vCPUs, summing to 24 min.", "r²SCAN DFPT permittivity and Born charges with their ground state (14 atoms, 96 k-points, further k-points of its own for the field's response): 26 s on 16 vCPUs (AMD EPYC).", "phonopy, phonon spectrum and thermal properties from given force constants (14 atoms): 2 s on 4 vCPUs (AMD EPYC).", "phonopy, phonon density of states from given force constants (14 atoms): 2 s on 4 vCPUs (AMD EPYC).", "phonopy, phonon dispersion from given force constants (14 atoms): 2 s on 4 vCPUs (AMD EPYC).", "Together these used 7.0 vCPU-hours."]}}